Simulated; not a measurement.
{"title": "H• breaking the Si–Si back bond of (*Si)₂(*SiF)SiF, on Si(100)-(2×1), with one F on each dimer atom", "sort": "a radical's attack on a back bond", "process": "chemical etching, by neutral molecules or atoms in a vacuum, with no ions, light or solvent", "equation": "(*Si)₂(*SiF)SiF + H(g) → (*Si)(*SiF)SiHF + *Si•", "notation": "A star marks an atom that is bound to the rest of the solid, a dot a dangling bond, and (g) one molecule or atom in the gas.", "surface": "Si(100)-(2×1), with one F on each dimer atom.", "molecules": ["H, hydrogen atom"], "series": [{"series": "A radical breaks one of a surface atom's bonds (the surface: Si(100)-(2×1), with one F on each dimer atom; the site: 1; the bond: to *Si (a back bond); the atom's end groups: F; the atom's bonds to the solid: 3; the atom that the radical attacks: the reacting one)", "what_changes": "the etchant", "here": "H"}, {"series": "A radical breaks one of a surface atom's bonds (the etchant: H; the surface: Si(100)-(2×1), with one F on each dimer atom; the site: 1; the atom's end groups: F; the atom's bonds to the solid: 3; the atom that the radical attacks: the reacting one; the kind of bond: one to the solid)", "what_changes": "the bond", "here": "to *Si (a back bond)"}, {"series": "A radical breaks one of a surface atom's bonds (the etchant: H; the atom's end groups: F; the atom's bonds to the solid: 3; the atom that the radical attacks: the reacting one; the kind of bond: one to the solid)", "what_changes": "the surface and its site, and where an atom has unlike bonds the one that breaks", "here": "Si(100)-(2×1), with one F on each dimer atom; site 1; (*Si)₂(*SiF)SiF; bond to *Si (a back bond)"}, {"series": "A radical breaks one of a surface atom's bonds (the etchant: H; the surface: Si(100)-(2×1), with one F on each dimer atom; the site: 1; the atom's end groups at first: F; the atom that the radical attacks: the reacting one; the kind of bond: one to the solid; the earlier steps' gas: F₂)", "what_changes": "the number of earlier steps on that atom, and where an atom has unlike bonds the one that breaks", "here": "0, (*Si)₂(*SiF)SiF, bond to *Si (a back bond)"}, {"series": "A radical breaks one of a surface atom's bonds (the etchant: H; the surface: Si(100)-(2×1), with one X on each dimer atom; the site: 1; the bond: to *Si (a back bond); the atom's end groups: X; the atom's bonds to the solid: 3; the atom that the radical attacks: the reacting one)", "what_changes": "the halogen X", "here": "F"}], "method": {"slab": "The slab was cut from the bulk crystal, with 7 atomic layers and an H-capped back. The lowest 2 layers and their H are held. For this record DFT relaxed all but the 32 held atoms of the slab's 80 (Si₅₆H₁₆F₈), in a periodic cell of 10.87 by 10.87 Å at 90° (1.18 nm²) that is 25 Å high.", "dft": "Plane-wave PAW DFT, with a cutoff of 570 eV (around which the plane waves fade out), a 2×2 mesh of k-points shifted from Γ by 0.5 and 0.5 of a step, Gaussian smearing of 0.01 eV and a dipole correction. Each gas is one molecule in a box, at the same cutoff. Structures were converged on r²SCAN+rVV10's own forces, to 0.03 eV/Å unless a doubt says otherwise, by our optimiser, in which a learned potential only chooses the next point. Each energy is then a single point with a search for lower electronic states, magnetic ones included. The values in HSE06-D3(BJ), rev-vdW-DF2 and RPBE are such single points on r²SCAN+rVV10's structures, and not those methods' own minima or saddles. RPBE has no dispersion term, so can put a state that dispersion binds, as it does a large adsorbed molecule, far too high.", "search": "Paths were searched with the potential PET-MAD (PET-MAD-S 1.6, learned from r²SCAN without spin), with D3(BJ) added. From 2 choices of reacting atoms it relaxed 80 poses with the bonds half made, tried to climb from 5 of them to saddles, and drove the bonds from 26 other starts, and found 0 paths. The lowest paths, if any, were then tried in DFT. A lower path, or another reaction altogether, may exist. Any barrier between the gas and the path's start wasn't searched for in DFT. Beside those counts, a second search from 25 new starts, with another learned potential, offered DFT no further path. Paths that begin after some other reaction were refused. The lowest product was also sought by a second search, from new starts. Products with no other broken bond were also sought from every side of the bond. The searches for paths gave DFT none of this step. In a further try DFT led the etchant to the bond along 5 open lines, which PET-MAD had helped to choose. On a line, one of the etchant's atoms was held near points 0.2 Å apart while the rest relaxed roughly, and was then let go. Saddles were sought freely from the humps of any line that ended as asked. Of 5 starts, 4 gave the step's new bonds with no other change, and 1 took the etchant to another atom or bond. The path that is given came from that try.", "clusters": "A value “on a cluster” is the slab's in HSE06-D3(BJ), plus the named method's less HSE06-D3(BJ)'s on H16FSi9, which is cut from each structure around the reacting atoms, with H on its 15 cut bonds. A gas is its own cluster. Those runs are the DFT code's, all-electron and scalar-relativistic, with the functionals in x2c-TZVPPall with added diffuse functions, and with no counterpoise correction. CCSD(T) is on restricted Hartree–Fock orbitals, with a frozen core and frozen natural orbitals, in x2c-TZVPPall, and MP2 adds the step to x2c-QZVPPall with diffuse functions, without extrapolating. Whatever the cluster leaves out, such as most of a molecule's binding by dispersion, stays the hybrid's. As a test of the cut, the change from r²SCAN+rVV10 to HSE06-D3(BJ) in the reaction energy differs by 0.02 eV between cluster and slab, or 2% of that value.", "zero_point_terms": "They are harmonic, from the vibrations of 9 atoms at and around the reacting bonds, with all the others held.", "warnings": "The optimiser's points go through the program's interface for dynamics, which can warn of a trajectory's energy whenever the search jumps to an unrelated structure. A real change of electronic state at a given structure shows against its single point, and is then listed as a doubt."}, "known_errors": ["For five abstractions of H from silanes and germane by H or Br atoms in the gas, whose measured activation energies are 0.03 to 0.22 eV, r²SCAN+rVV10 and HSE06-D3(BJ) gave no barrier, and CCSD(T) on r²SCAN+rVV10's paths was 67% too low, so all missed our mark. The highest step of one atom's removal didn't predict the measured activation energies of eight whole etches of Si and SiO₂, and missed our mark. Three of those, all by halogens or their atoms, had a stage for which no path to a stable product was found, and the other five were off by 0.8 eV on average (about 80%).", "In a random 44 steps with a whole barrier, a harder search from another seed moved that by a mean 0.04 eV (3%), and lowered no highest saddle by over 0.05 eV, but in two it found only a barrier 0.3 or 0.5 eV (5 or 48%) higher. Of eight with a partial or stray path, it lowered one by 1.05 eV (75% of those barriers' mean). Of 11 with no barrier, it gave a saddle in one. ", "Energies are electronic ones, extrapolated to no smearing, with no zero-point, thermal or entropy terms and no spin–orbit coupling. They hold for this slab and coverage, and the slab's size wasn't varied for this case."], "doubts": ["Semilocal DFT spreads an unpaired electron too widely, which usually lowers a radical's barriers, and can remove them."], "reacting_bonds": {"mechanism_searched": "The radical binds to the reacting Si atom, and the bond parts. An attack on the bond's other atom is another step.", "site_and_mechanism": "directly", "bonds_to_form": ["Si49–H81"], "bonds_to_break": ["Si49–Si41"]}, "outcome": "No barrier was found along this path. DFT followed it to the reacted state. It starts 0.04 eV below the reactants apart, with the gas's nearest atom 2.7 Å from one of the surface's. The etchant was led in along one line, and was let go 1.9 Å from the atom at which it was aimed. From any point to a later one the energy rose by no more than 0.04 eV. A free etchant may well be drawn to another atom first.", "values": [{"quantity": "barrier from the path's start to its end", "definition": "No saddle was found, in r²SCAN+rVV10. The other methods didn't test that.", "eV": {"r²SCAN+rVV10": 0.0}}, {"quantity": "reaction energy", "definition": "The energy of the path's end less that of the reactants apart. It's negative where the step releases energy. The product is the minimum in which this path ends, and may not be the lowest.", "eV": {"r²SCAN+rVV10": -1.15, "CCSD(T) on a cluster": -1.02, "HSE06-D3(BJ)": -1.03, "rev-vdW-DF2": -1.23, "RPBE": -0.95, "ωB97M-V on a cluster": -1.08}, "agreement": "The slab's 3 methods with dispersion agree on the sign, and span 0.20 eV, or 17% of r²SCAN+rVV10's value. RPBE, without dispersion, has the same sign as r²SCAN+rVV10.", "zero_point_term_to_add_eV": {"r²SCAN+rVV10": 0.19}}], "notes": ["A separate search over sites and conformers found no product of this equation alone that lies more than 0.05 eV below this path's."], "states": {"about": "All of these are r²SCAN+rVV10's, unless a key names another method. An atom's number is its place in the cell, and a bonded neighbour is any atom within about 1.3 times the sum of the covalent radii, which at a saddle can be a mere contact. Energies count from the surface before the step, with any arriving gas far away. Stiff vibrations are the harmonic ones above 1300 cm⁻¹, of the atoms around the reacting bonds alone. Bader's charges are left out where their basins were doubtful, and on a slab with covalent bonds between like atoms, where their signs can mislead. Löwdin's are on another scale, and are too positive by the electrons that their orbitals miss, as their mean shows. Atoms' moments are Hirshfeld's. A slab's gap and edges are those of the whole thin slab at its k-points, surface states and underside included, so they aren't the material's own. Those points omit Γ, so they can overstate even the slab's gap, and serve only to compare states. The dipole is the whole cell's, and is positive where its positive end is on top.", "in_order": [{"state": "the surface before the step", "is": "a minimum", "lengths_Å": {"Si49–Si41": 2.35}, "bonded_neighbours_Å": {"Si41": "Si50 2.35, Si49 2.35, Si37 2.36, Si34 2.37", "Si49": "F73 1.60, Si48 2.35, Si41 2.35, Si52 2.42"}, "loewdin_charges_e": {"Si41": -0.06, "Si49": 0.69, "mean of all atoms": 0.04}, "gap_eV": {"r²SCAN+rVV10": 1.42, "HSE06-D3(BJ)": 1.88}, "band_edges_from_the_vacuum_eV": {"r²SCAN+rVV10": {"highest_filled": -6.74, "lowest_empty": -5.32}, "HSE06-D3(BJ)": {"highest_filled": -7.12, "lowest_empty": -5.24}}, "dipole_e_Å": -1.01}, {"state": "the arriving gas", "is": "an atom of H", "bonded_neighbours_Å": {"H81": "none"}, "loewdin_charges_e": {"H81": 0.0, "mean of all atoms": 0.0}, "moments_muB": {"molecule": 1.0, "H81": 1.0}}, {"state": "the path's start", "is": "no minimum, but the outer end of the line along which the etchant was led", "energy_eV": -0.04, "lengths_Å": {"Si49–H81": 4.1, "Si49–Si41": 2.35}}, {"state": "the path's end", "is": "a minimum", "energy_eV": -1.15, "lengths_Å": {"Si49–H81": 1.48, "Si49–Si41": 3.24}, "stiff_vibrations_per_cm": [2191], "bonded_neighbours_Å": {"Si41": "Si37 2.32, Si50 2.34, Si34 2.34", "Si49": "H81 1.48, F73 1.62, Si48 2.39, Si52 2.40", "H81": "Si49 1.48"}, "loewdin_charges_e": {"Si41": -0.01, "Si49": 0.74, "H81": -0.06, "mean of all atoms": 0.04}, "moments_muB": {"cell": 1.0, "Si41": 0.46}, "gap_eV": {"r²SCAN+rVV10": 0.7, "HSE06-D3(BJ)": 1.03}, "dipole_e_Å": -0.98}]}, "structures": {"about": "Positions in Å of the reacting groups and the atoms that hold them, with the vacuum along +z. The minima and saddles are r²SCAN+rVV10's. The slab is periodic in its plane, so two bonded atoms may be printed a cell apart.", "the path's start": "Si34 2.72 8.15 12.46; Si37 5.44 5.44 12.26; Si41 4.13 6.74 13.73; Si48 1.42 4.02 13.73; Si49 3.22 4.93 14.93; Si50 5.94 7.65 14.93; Si52 4.93 3.22 14.93; F73 2.83 5.32 16.43; H81 2.56 7.36 18.17", "the path's end": "Si34 2.70 8.18 12.44; Si37 5.42 5.42 12.24; Si41 4.18 6.81 13.62; Si48 1.46 4.03 13.80; Si49 3.08 4.42 15.52; Si50 5.92 7.65 14.93; Si52 5.03 3.14 14.98; F73 2.54 3.46 16.71; H81 3.19 5.77 16.13"}, "run_times": ["search for the step's paths with the learned potential PET-MAD and D3(BJ), 2 runs (81 atoms): 1,522 to 4,200 s each on 16 vCPUs (AMD EPYC).", "starts for a second search with the learned potential PET-MAD and D3(BJ), 2 runs (81 atoms): 129 to 256 s each on 8 vCPUs (AMD EPYC).", "searches for saddles and their ends with a learned potential, and not DFT, 2 runs (81 atoms): 6 to 35 s each on one shared H100.", "search for the lowest product with the learned potential PET-MAD and D3(BJ) (81 atoms): 196 s on 16 vCPUs (AMD EPYC).", "r²SCAN+rVV10 relaxation, with the learned potential PET-MAD choosing the steps, 4 runs (80 to 81 atoms): 30 to 248 s each on 16 vCPUs (AMD EPYC).", "r²SCAN+rVV10 single point, with a search for lower electronic states, 8 runs (80 to 81 atoms): 48 to 739 s each on 16 vCPUs (AMD EPYC, Intel Xeon).", "r²SCAN+rVV10 relaxation of a molecule in the DFT code, with the learned potential PET-MAD choosing the steps (1 atoms): 28 s on 8 vCPUs (AMD EPYC).", "r²SCAN+rVV10 single point of a molecule in the DFT code, with a search for lower electronic states (1 atoms): 33 s on 8 vCPUs (AMD EPYC).", "r²SCAN+rVV10 search for saddles and their ends in the DFT code, with the learned potential PET-MAD choosing the steps (81 atoms): 342 s on 16 vCPUs (AMD EPYC).", "rev-vdW-DF2 single point of a molecule in the DFT code, with a search for lower electronic states (1 atoms): 14 s on 8 vCPUs (AMD EPYC).", "RPBE single point of a molecule in the DFT code, with a search for lower electronic states (1 atoms): 9 s on 8 vCPUs (AMD EPYC).", "HSE06-D3(BJ) single point of a molecule in the DFT code, with a search for lower electronic states (1 atoms): 10 s on 8 vCPUs (AMD EPYC).", "rev-vdW-DF2 single point, with a search for lower electronic states, 3 runs (80 to 81 atoms): 40 to 163 s each on 16 vCPUs (AMD EPYC, Intel Xeon).", "RPBE single point, with a search for lower electronic states, 3 runs (80 to 81 atoms): 32 to 88 s each on 16 vCPUs (AMD EPYC).", "HSE06-D3(BJ) single point, with a search for lower electronic states, 2 runs (80 to 81 atoms): 16 to 18 s each on one H200.", "r²SCAN+rVV10 force constants by finite differences in the DFT code, 4 runs (80 to 81 atoms): 225 to 1,347 s each on 16 vCPUs (AMD EPYC).", "r²SCAN+rVV10 force constants by finite differences in the DFT code (1 atoms): 32 s on 8 vCPUs (AMD EPYC).", "single points of a molecule or a capped cluster in HSE06-D3(BJ), ωB97M-V, r²SCAN+rVV10, in a triple-zeta basis, in the DFT code, 5 runs (1 to 29 atoms): 4 to 116 s each on 8 vCPUs (AMD EPYC, Intel Xeon).", "CCSD(T) of a molecule or a capped cluster in a triple-zeta basis, with MP2 in a quadruple-zeta one, in the DFT code, 4 runs (25 to 29 atoms): 208 to 1,252 s each on 32 vCPUs (AMD EPYC, AMD EPYC 9755, Intel Xeon).", "CCSD(T) of a molecule or a capped cluster in a triple-zeta basis, with MP2 in a quadruple-zeta one, in the DFT code (1 atoms): 3 s on 8 vCPUs (AMD EPYC).", "search for open lines to the bond with the learned potential PET-MAD and D3(BJ) (81 atoms): 238 s on 16 vCPUs (Intel Xeon).", "r²SCAN+rVV10 search for a direct attack in the DFT code, with the learned potential PET-MAD choosing the steps, 5 runs (81 atoms): 735 to 3,341 s each on 16 vCPUs (AMD EPYC, Intel Xeon).", "first guesses at the step's saddles with the learned potential PET-MAD and D3(BJ) (81 atoms): 194 s on 16 vCPUs (AMD EPYC).", "relaxations with a learned potential, and not DFT (81 atoms): 18 s on one shared H100.", "checks of the proposed structures with the learned potential PET-MAD and D3(BJ) (81 atoms): 20 s on 8 vCPUs (Intel Xeon).", "search for an intact product with the learned potential PET-MAD and D3(BJ) (81 atoms): 382 s on 16 vCPUs (AMD EPYC).", "HSE06-D3(BJ) single point, with a search for lower electronic states (81 atoms): 859 s on 16 vCPUs (Intel Xeon)."]}